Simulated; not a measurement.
{"fragment": "AlH(CH3)2", "formula": "AlC2H7", "covered_by": "Br*, 10 in the cell, or 8.6 a nm²", "face": "Al₃Sc(111)", "about": "Part of a network of reactions for the thermal atomic layer deposition of Al3Sc on itself. The slab was cut from the crystal at rev-vdW-DF2's lattice (a = 4.094 Å), and is 7.3 Å thick, with its lowest 50% of atoms held and Al and Sc outermost. In rev-vdW-DF2 it had the lowest surface energy of 9 endings of 5 low-index faces that aren't polar, each in its smallest cell, at chemical potentials midway between those of the film's equilibria with its two neighbouring solids. In rev-vdW-DF2's tests of this slab with Cl, CO and an adatom, a finer k-mesh than the energies' moved an energy of adsorption by up to 0.03 eV (2.3%), a wider cell (where the site was the same) by 0.04 eV (2.8%), and more held layers by 0.11 eV (7.6%), where the percentages are of those energies' mean size.", "method": "Plane-wave PAW DFT in our DFT code. rev-vdW-DF2 made the structures and vibrations, from starts that learned potentials proposed, and r²SCAN+rVV10, optB88-vdW and RPBE are single points on those structures. optB88-vdW is close kin to rev-vdW-DF2, so their agreement shows little. RPBE has no dispersion, so it binds large fragments too weakly, to the slab and to each other. A star marks what is adsorbed. Energies are electronic, with no zero-point energy unless they say so. PET-MAD ran with D3 dispersion. The slab is Al48Sc16, with its lowest 32 atoms held, in a cell of 1.16 nm² by 27.5 Å, with a dipole correction. Its k-mesh is 2×2 shifted for structures and 3×3 shifted for energies, which are extrapolated from a Gaussian smearing of 0.2 eV. Each energy had a search for lower electronic states. rev-vdW-DF2's also tested for a magnet, and the other methods have spin only where it found one. In a bond or a structure the slab's atoms are marked (s) and the layer's (l), and z is from the slab's highest atom under the layer alone. Atoms count as bonded within 1.22 times the sum of their covalent radii plus 0.1 Å, and hollows of different stacking aren't told apart. Wavenumbers are with the slab held still, so by the reduced mass the stretch of a bond to one of its atoms is too low, by up to about half where that atom is much the lighter. The layer is held still too, so the stretch of a heavy atom's bond to one of its light atoms can be several times too low. The layer's copies are spectators, and whatever the equation names is added to them. Every structure has that same count, which stay whole on the slab but are arranged anew, and its energy is taken against the layer alone, as its own search arranged it, which needn't be the lowest way. What is added can squeeze the spectators into the rest of a small cell, which can cost more than on a wide face at this coverage. Only a metal atom that is added, bare or in a complex, may bond to spectators, and not if one of its ligands is their like. Any other bond to one counts as another species, and so as another step. Whether such a layer would form, or last at a process's temperature, isn't tested here.", "the_layer_alone_in_rev-vdW-DF2": {"copies_by_their_bonds": {"Br to 1 Al and 1 Sc": 10}}, "known_errors": ["Against 9 binding energies of H, O and small molecules on Ru, Rh and Ir, derived from measurements, the mean absolute error was 0.33 eV (29% of the mean size) in rev-vdW-DF2, 0.49 (43%) in r²SCAN+rVV10, 0.33 (29%) in optB88-vdW and 0.29 (25%) in RPBE. In rev-vdW-DF2, all of them were too strong. RPBE's error is mostly that of NH₃ and two alkanes, which it binds too weakly or not at all. In rev-vdW-DF2, 7 differences between them of over 0.2 eV (0.61 on average) were 25% off, and 100% had the right sign. So rev-vdW-DF2 missed our pass mark (0.2 eV and 25%, with differences under 50% off and 85% right in sign). Trends between faces are barely tested. No measured case had a halogen, a precursor or a large ligand, or was on Mo or a compound.", "In all 26 whole reactions that were checked against tabulated enthalpies (of metal halides, carbonyls and RuO₄), all four methods put the way from the gaseous precursor to the film too far uphill, by a mean 1.6 to 1.9 eV a molecule (47% to 57% of the mean size). Their spread doesn't show this error, and how it's shared among the steps is unknown.", "That check is of clean faces. Among spectators only two values were checked, water's binding among O on Ru and CO's barrier to burning among O on Rh (with 0.44 of a layer, against the measured 0.5), and the mean absolute error was 0.18 eV (20% of the mean size) in rev-vdW-DF2, 0.33 (37%) in r²SCAN+rVV10, 0.18 (21%) in optB88-vdW and 0.27 (30%) in RPBE. These are too few for a pass.", "A lower arrangement may exist. A fragment that is no step's reactant has seldom had such a start.", "Of 161 random states and tops on covered faces, a search twice as long from another seed found one lower by over 0.1 eV for 29 (18%), by 1.12 eV at most, and only a higher one for 25. It found one for 1 of the 2 that had none.", "In 14 random cases with no spin in the narrower cells, VASP's r²SCAN+rVV10 gave the saddles' heights over their two ends within 0.008 eV of this program's on average (1.0% of their mean size), and 0.04 eV at worst."], "search": "The learned potential PET-MAD relaxed 56 starts, and then 32 changes to the lowest. The starts brought the free molecule down onto the layer or into a hole in it, or took its poses from the clean face, so a lower form may lie behind a barrier. Some were set aside, as a spectator rose out of contact with the slab (7 starts); one of the slab's atoms left its site (3 starts). Another learned potential relaxed the lowest again. DFT relaxed 4 of the proposed structures.", "reaction": "AlH(CH3)2(g) → AlH(CH3)2*", "its_energy_eV": {"covered": {"rev-vdW-DF2": -0.8, "r²SCAN+rVV10": -0.93, "optB88-vdW": -0.88, "RPBE": 0.36, "range": "1.29 eV, 174% of their mean size (0.13 eV without RPBE)", "signs": "differ, but only by RPBE's"}, "clean": {"rev-vdW-DF2": -1.62, "r²SCAN+rVV10": -1.81, "optB88-vdW": -1.59, "RPBE": -0.89}}, "rise_from_the_clean_face_eV": {"rev-vdW-DF2": 0.82, "r²SCAN+rVV10": 0.87, "optB88-vdW": 0.72, "RPBE": 1.25, "range": "0.53 eV, 58% of their mean size (0.15 eV without RPBE)", "signs": "agree"}, "in_rev-vdW-DF2": {"bonded": "H to 1 Sc; Al to a spectator's Br", "bonded_on_the_clean_face": "Al to 2 Al and 1 Sc; C to 1 Sc; H to 1 Al and 1 Sc", "bonds_to_the_slab_Å": {"H10–Sc(s)": [1.98]}, "own_bonds_Å": {"Al1–C2": 1.96, "Al1–C6": 1.96, "Al1–H10": 1.79}, "bader_charge_e": 0.02, "bader_charges_e": {"Al1": 2.23, "C2": -0.72, "C6": -0.72}, "work_function_eV": {"the_layer_alone": 4.9, "with_it": 4.88}, "wavenumbers_cm-1": "79 89 102 113 127 143 152 186 212 435 566 583 623 658 689 701 750 1172 1177 1389 1392 1394 1403 1448 2926 2931 2994 2996 3041 3043", "to_the_nearest_spectators_Å": ["Al1–Br(l) 2.48", "H9–Br(l) 2.76", "H5–Br(l) 2.77"], "structure_Å": "Al1 0.00 0.00 3.03; C2 -1.23 -1.18 3.99; H3 -1.82 -0.59 4.72; H4 -0.66 -1.93 4.56; H5 -1.94 -1.72 3.35; C6 1.75 0.47 3.78; H7 2.23 -0.40 4.24; H8 1.58 1.23 4.56; H9 2.46 0.90 3.05; H10 -0.25 -0.15 1.26; Sc(s) 0.73 -0.99 -0.23; Br(l) -1.07 2.20 2.62; Br(l) 4.58 2.21 1.88; Br(l) -4.06 -2.77 1.91"}, "notes": ["AlH(CH3)2* is bound differently on the clean face (Al to 2 Al and 1 Sc; C to 1 Sc; H to 1 Al and 1 Sc), so the two faces' values are of unlike states."], "doubts": ["Some of these results are doubtful; see the notes after them."], "notes_on_the_results": {"doubts": ["In rev-vdW-DF2 1 of 6 starts of AlH(CH3)2* on the clean face didn't stay as they were. The lowest of those became Al(CH3)2* + H*, 0.02 eV below the given state, which may be short-lived."]}, "run_times": ["a search for a fragment's layers with the learned potential PET-MAD (80 atoms): 1,519 s on 16 vCPUs (AMD EPYC).", "anneals by molecular dynamics, and relaxations with a learned potential, and not DFT (74 atoms): 79 s on one shared H100.", "relaxations with a learned potential, and not DFT, 2 runs (74 to 84 atoms): 1 to 2 s each on one shared H100.", "rev-vdW-DF2 relaxation of a slab in our DFT code, 8 runs (74 to 84 atoms): 36 to 267 s each on 16 vCPUs (AMD EPYC).", "rev-vdW-DF2 single point on a slab in our DFT code, with a search for lower electronic states, 4 runs (74 to 84 atoms): 19 to 181 s each on 16 vCPUs (AMD EPYC).", "a search for a fragment's poses with the learned potential PET-MAD (74 atoms): 1,032 s on 16 vCPUs (AMD EPYC).", "a search for a fragment's poses among spectators with the learned potential PET-MAD (84 atoms): 588 s on 16 vCPUs (Intel Xeon).", "r²SCAN+rVV10 single point on a slab in our DFT code, with a search for lower electronic states, 2 runs (74 to 84 atoms): 111 to 129 s each on 16 vCPUs (AMD EPYC, Intel Xeon).", "optB88-vdW single point on a slab in our DFT code, with a search for lower electronic states, 2 runs (74 to 84 atoms): 32 to 45 s each on 16 vCPUs (AMD EPYC, Intel Xeon).", "RPBE single point on a slab in our DFT code, with a search for lower electronic states, 2 runs (74 to 84 atoms): 26 to 29 s each on 16 vCPUs (AMD EPYC).", "rev-vdW-DF2 force constants of an adsorbate by finite differences in our DFT code, 2 runs (84 atoms): 294 to 298 s each on 16 vCPUs (AMD EPYC)."]}